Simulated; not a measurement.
{"subject": "Diffusion of one Y adatom on Ni(111)", "series": ["Adatoms on Ni(111), in which the adatom changes", "Y adatoms on metals' close-packed faces, in which the substrate's metal changes"], "substrate": "The cell has Ni₆₄ and one adatom, in 10.05 × 10.05 Å at 60°, and is 22.0 Å high. It was cut from the fcc crystal (a = 3.554 Å in RPBE), with close-packed rows along x, and its lowest 32 atoms are held. In RPBE the slab's moments of over 0.3 μB are all parallel. The clean slab was relaxed in each semilocal method, also from one random shake, which found nothing lower by over 0.02 eV. No other reconstruction was tried, whatever the real face does.", "method": {"RPBE": "Plane-wave PAW in the DFT code, with a cutoff of 420 eV (the middle of a smooth one), 3 × 3 k-points centred on Γ, Gaussian smearing of 0.15 eV extrapolated to zero, and a dipole correction. Spin is collinear, with a free moment. Each site and saddle is converged to 0.03 eV/Å on DFT's own forces, and each saddle's DFT curvature along its path is negative or nearly zero, unless a doubt says otherwise. Forces had an SCF tolerance of 1e-6 eV an atom, which is looser than the default. Each energy had the default, and the program's search for lower electronic states. In a magnetic slab that search keeps the order of the slab's moments.", "r²SCAN+rVV10": "Converged in the same way at its own lattice constant (-2.5%), with a cutoff of 510 eV. Its points began at RPBE's, and it had no search of its own for other sites or paths.", "search": "The learned potential PET-OMat-S v1.0.0, corrected to this case's 12 RPBE points, proposed the structures. From 6 unlike places it found 2 sites and traced 2 paths between sites, and 4 exchanges with one surface atom, of which DFT followed the lowest if it came within about 0.6 eV of the hops. Every energy here is DFT's, but which sites a saddle joins, and the stability of each point in other directions, rest on that corrected potential. An exchange that DFT didn't follow can still end far below the adatom's lowest site.", "left_out": "The energies have no zero-point or thermal part, and no spin–orbit coupling. The cell is neutral, and the surface has no defects but those named."}, "known_errors": ["Against 87 measured barriers on flat faces, mostly of metals, r²SCAN+rVV10's median error is 26% (0.08 eV), more often too high than too low, which misses our mark of 20%. Between cases that share an adatom or a substrate and differ by over 0.1 eV, it has the right order in 169 of 186 pairs, with a mean error of 47% of the mean difference. The measurements have errors too, and those of different laboratories sometimes differ severalfold. On the 67 that all three have, the median errors are 25% in r²SCAN+rVV10, 26% in PBEsol and 19% in RPBE.", "Against 26 measured adsorption energies of metal atoms, nearly all on metals, r²SCAN+rVV10's median error is 26% (0.53 eV; always guessing the measured median gives 15%), and it binds too strongly in 21. That misses our mark of 10%.", "A harder search from other starts, begun on another potential, was made for 24 random cases of this sort. It changed none of 31 barriers by over 0.03 eV, and 2 more had a value in only one of the searches. Rearranged structures are only met by chance, and it met one over 0.1 eV below the usual search's lowest in 1 of those cases. In one its lowest site was 1.6 eV (20%) higher.", "In 15 random cases on flat metals, two more layers with a finer k-mesh and more vacuum changed barriers by a mean of 0.01 eV (2% of their mean size) and at most 0.03 eV, and adsorption energies by a mean of 0.04 eV (1% or less of their mean size) and at most 0.14 eV. In 1 case the larger cell gave no barrier. In one more the two cells' lowest sites were unlike structures, 2.8 eV apart.", "In 11 random cases on flat metals, a wider cell changed barriers by a mean of 0.01 eV (3% of their mean size) and at most 0.07 eV, and adsorption energies by a mean of 0.04 eV (1% of their mean size) and at most 0.11 eV. In one more the two cells' lowest sites were unlike structures, 1.1 eV apart."], "meanings": "An adsorption energy is from the clean slab and the free atom, and is negative where the atom binds. A barrier for hopping is the highest saddle on the lowest route that was found from the adatom's lowest site to a copy of it, less that site's energy. A structure counts as rearranged, and not as a site, if an atom of the slab has left its place, or if the adatom lies over 2 Å below where it would touch the slab from above (by covalent radii).", "energies_eV": {"barrier for hopping, in the easiest direction": {"RPBE": 0.062, "r²SCAN+rVV10": 0.057}, "adsorption energy": {"RPBE": -5.074, "r²SCAN+rVV10": -5.754}}, "rates_per_second": {"about": "At 25, 100, 250 and 400 °C, for crossing one copy of that saddle from the site that its barrier counts from, by transition-state theory with no tunnelling or recrossing. Every method takes RPBE's prefactors, which treat the adatom alone, on a held slab, as a quantum harmonic oscillator. The prefactors haven't been checked against measurements, and an error of 0.1 eV in a barrier changes a rate 49-fold at 25 °C and 5.6-fold at 400 °C.", "hopping, in the easiest direction": {"prefactor": "1.3e12, 1.3e12, 1.3e12, 1.3e12 (from vibrations of 1.6, 1.6 and 5.5 THz at the site, and 1.9 and 5.6 THz across the saddle)", "RPBE": "1.2e11, 1.9e11, 3.4e11, 4.6e11", "r²SCAN+rVV10": "1.5e11, 2.3e11, 3.8e11, 5.0e11"}}, "routes_in_RPBE": {"barrier for hopping, in the easiest direction": "Routes of this height span the whole plane. On the corrected potential one of them has 2 moves, of 1.4 and 1.5 Å, and advances by (-2.5, 0.0) Å."}, "sites_and_saddles_in_RPBE": {"lowest site": {"place": "an hcp hollow (above an atom of the second layer)", "nearest_neighbours_A": "3 Ni at 2.52", "height_over_the_clean_slab's_outermost_atom_A": 2.0, "most_displaced_atom_of_the_slab": "Ni, by 0.06 Å", "adatom's_Bader_charge_e": 1.33, "adatom's_Hirshfeld_moment_muB_along_the_top_layer's": -0.18, "change_in_the_work_function_eV": -1.66, "atoms_around_the_adatom_A": "Y 0.00 0.00 0.00; Ni 1.30 0.75 -2.02; Ni -1.30 0.75 -2.02; Ni 0.00 -1.51 -2.02; Ni 0.00 2.88 -1.95; Ni -2.50 -1.45 -1.95; Ni 2.50 -1.45 -1.95; Ni 0.00 0.00 -4.04"}, "saddle of the hop": {"energy_over_the_lowest_site_eV": 0.062, "place": "0.3 Å from a bridge", "nearest_neighbours_A": "2 Ni at 2.46, 1 Ni at 2.73", "height_over_the_clean_slab's_outermost_atom_A": 2.02, "most_displaced_atom_of_the_slab": "Ni, by 0.07 Å", "adatom's_Bader_charge_e": 1.33, "adatom's_Hirshfeld_moment_muB_along_the_top_layer's": -0.18, "change_in_the_work_function_eV": -1.67, "adatom's_rough_share_of_the_motion_along_the_path": 0.97, "atoms_around_the_adatom_A": "Y 0.00 0.00 0.00; Ni 0.90 -0.99 -2.06; Ni -0.42 1.28 -2.06; Ni -1.64 -0.95 -1.97; Ni 2.11 1.22 -1.96; Ni -0.39 -3.12 -1.98; Ni -2.90 1.23 -1.98; Ni 3.38 -0.95 -2.00; Ni 0.87 3.40 -2.00; Ni 0.87 0.51 -4.07"}, "other site 1": {"energy_over_the_lowest_site_eV": 0.055, "place": "an fcc hollow (above no atom of the second layer)", "nearest_neighbours_A": "2 Ni at 2.52, 1 Ni at 2.53", "height_over_the_clean_slab's_outermost_atom_A": 2.03, "most_displaced_atom_of_the_slab": "Ni, by 0.05 Å", "adatom's_Bader_charge_e": 1.33, "adatom's_Hirshfeld_moment_muB_along_the_top_layer's": -0.18, "change_in_the_work_function_eV": -1.68, "atoms_around_the_adatom_A": "Y 0.00 0.00 0.00; Ni -0.01 1.48 -2.04; Ni 1.28 -0.75 -2.04; Ni -1.29 -0.75 -2.04; Ni 2.49 1.44 -1.98; Ni -2.51 1.44 -1.98; Ni -0.01 -2.90 -1.98"}}, "clean_surface": {"work_function_eV": {"RPBE": 4.86, "r²SCAN+rVV10": 4.98}, "top_layer's_d_band_centre_from_the_Fermi_level_eV": {"RPBE": {"Ni": -1.41}}, "largest_Hirshfeld_moment_of_an_atom_muB": {"RPBE": 0.71, "r²SCAN+rVV10": 0.84}}, "free_atom": {"moment_muB": {"RPBE": 1.0, "r²SCAN+rVV10": 1.0}}, "run_times": ["r²SCAN+rVV10 relaxation of a bulk metal in the DFT code (1 atoms): 9 s on 8 vCPUs (AMD EPYC).", "r²SCAN+rVV10 relaxation of a clean slab (64 atoms): 390 s on 16 vCPUs (AMD EPYC).", "RPBE relaxation of a bulk metal in the DFT code (1 atoms): 8 s on 8 vCPUs (AMD EPYC).", "RPBE relaxation of a clean slab, 2 runs (64 atoms): 31 to 157 s each on 16 vCPUs (AMD EPYC).", "search for sites and paths on the learned potential PET-OMat-S v1.0.0 (65 atoms): 114 s on 8 vCPUs (Intel Xeon).", "RPBE single points that steer the search in the DFT code, 3 runs (65 atoms): 18 to 23 s each on one H100.", "search for sites and paths on the learned potential PET-OMat-S v1.0.0, corrected to the DFT points so far, 2 runs (65 atoms): 111 to 219 s each on 8 vCPUs (AMD EPYC).", "RPBE points that settle a minimum, and its search for lower states, in the DFT code, 2 runs (65 atoms): 30 to 32 s each on one H100.", "RPBE points that settle a saddle, and its search for lower states, in the DFT code (65 atoms): 37 s on one H100.", "RPBE single point of a clean slab, with the search for lower states, in the DFT code (64 atoms): 146 s on 16 vCPUs (AMD EPYC).", "RPBE states of a free atom in the DFT code (1 atoms): 20 s on 8 vCPUs (AMD EPYC).", "RPBE single points for the adatom's vibrations in the DFT code, 2 runs (65 atoms): 30 to 32 s each on one H100.", "r²SCAN+rVV10 single point of a clean slab, with the search for lower states, in the DFT code (64 atoms): 299 s on 16 vCPUs (AMD EPYC).", "r²SCAN+rVV10 states of a free atom in the DFT code (1 atoms): 197 s on 8 vCPUs (Intel Xeon).", "r²SCAN+rVV10 points that settle a minimum, and its search for lower states, in the DFT code, 2 runs (65 atoms): 41 to 56 s each on one H100.", "r²SCAN+rVV10 points that settle a saddle, and its search for lower states, in the DFT code (65 atoms): 68 s on one H100."]}